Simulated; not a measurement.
{"formula": "Sr4Mg3Al", "space_group": "P4/mmm", "property": "electric field gradients and quadrupole couplings", "method": {"name": "r²SCAN", "program": "dft", "known_error": "In our tests on 74 crystals, 83 quadrupole couplings of various elements lay typically 10% from the measured ones, and within 25% four times in five, though small ones can be far off."}, "notes": ["The gradients are for atoms at rest. Vzz is the tensor's principal value of largest size. A coupling is the size of eQVzz/h, for the isotope's tabulated quadrupole moment Q (Stone, IAEA, INDC(NDS)-0833, 2021). A site's number counts its element's sites in the structure's order."], "caution": "Some of these results are doubtful; see the notes after them.", "values": {"sites": {"Sr1": {"Vzz_1e21_V_per_m2": -1.69, "asymmetry": 0.0, "isotope": "87Sr", "quadrupole_coupling_size_MHz": 12.4, "highest_NQR_line_MHz": 2.07}, "Sr2": {"Vzz_1e21_V_per_m2": 0.58, "asymmetry": 0.0, "isotope": "87Sr", "quadrupole_coupling_size_MHz": 4.28, "highest_NQR_line_MHz": 0.714}, "Mg1": {"Vzz_1e21_V_per_m2": 0.02}, "Mg2": {"Vzz_1e21_V_per_m2": 0.14, "asymmetry": 0.0, "isotope": "25Mg", "quadrupole_coupling_size_MHz": 0.679, "highest_NQR_line_MHz": 0.204}, "Al": {"Vzz_1e21_V_per_m2": -0.76, "asymmetry": 0.0, "Vzz_axis": "along c", "isotope": "27Al", "quadrupole_coupling_size_MHz": 2.7, "highest_NQR_line_MHz": 0.81}}}, "structure": {"cell": {"a": 4.086, "c": 16.888}, "sites": [["Sr", "2g", 0, 0, 0.1294], ["Sr", "2g", 0, 0, 0.3877], ["Mg", "1c", 0.5, 0.5, 0], ["Mg", "2h", 0.5, 0.5, 0.258], ["Al", "1d", 0.5, 0.5, 0.5]], "relaxed_in": "r²SCAN", "starting_structure": "a calculated one from the Alexandria database"}, "ground_state": {"method": "r²SCAN", "program": "dft", "energy_above_hull_meV_per_atom": 62, "magnetic_order": "none"}, "notes_on_the_results": {"notes": ["By Löwdin's projections, Al's p orbital along the axis of Vzz holds 0.89 electrons, and the two across it 0.71 each on average. These counts move charge from anions to cations, so they compare only between sites with like neighbours, and to about 0.03 electron. In our tests an imbalance of under 0.2 electron followed the gradient poorly.", "At Sr1, Sr2, Mg1 and Mg2, a coarser mesh of k-points may change the gradient by up to a quarter, or by 0.04 × 10²¹ V/m² where it is small.", "At Mg1 the asymmetry comes out as 0.00, and 25Mg's coupling and highest NQR line as 0.104 and 0.031 MHz. Only Vzz is given as a value, and it shows only that the gradient is near zero, since in a metal so small a one may be mostly the k-mesh's noise."]}, "run_times": {"this_property": ["r²SCAN single point with electric field gradients (8 atoms, 1,452 k-points): 11 s on 16 vCPUs (AMD EPYC).", "r²SCAN single point with electric field gradients (8 atoms, 676 k-points): 14 s on 4 vCPUs (AMD EPYC).", "r²SCAN single point (8 atoms, 288 k-points): 15 s on 4 vCPUs (AMD EPYC).", "Together these used 4.9 vCPU-minutes."]}}